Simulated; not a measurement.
{"formula": "Ca2TiO4", "space_group": "Pnma", "property": "point defect", "of": {"defect": "interstitial H"}, "method": {"name": "DD-RSH-CAM supercell at one k-point, with the atoms held where r²SCAN left them after a search in PBEsol, and corrected for its size", "program": "VASP 6.6.1, with our DFT code for the band gap and the permittivities, and pydefect 0.10.1 for the correction", "known_error": "Hydrogen's levels were 0.13 eV from measured ones on average in eight semiconductors, though in wide gaps it came out deep where a shallow state is also seen."}, "notes": ["Charges from +1 to −1 were calculated, in a supercell of 112 atoms whose images lie 12.7 Å apart. There, at one mean-value k-point, away from Γ, VASP relaxed eleven defect structures with PBEsol, and then, with r²SCAN, the best at each charge that the defect held. A relaxation stops, often at its first step in the second functional, once it is predicted to gain under 4 meV more in the first or 8 meV in the second, and that gain is counted. One that runs out of steps may have up to 50 meV left. The size correction (after Kumagai and Oba) uses a static permittivity of 8.2 to 8.6 by axis.", "VASP then ran DD-RSH-CAM on three of the defect's structures and on the perfect cell, with the atoms held. Those are the states that were stable in r²SCAN or might become so, and the hybrid hasn't tested any other charge. The valence-band top is the perfect cell's highest level, moved by r²SCAN's step from its k-point to the true top, and the gap of 7.7 eV is DD-RSH-CAM's by our DFT code. DD-RSH-CAM's share of exact exchange falls from 100% at short range to 31% at long range, which is the inverse of the crystal's electronic permittivity, and is half way between at 0.3 Å. Where a band edge is made of d levels whose shell isn't full, DD-RSH-CAM's gap can be far too wide: by 1 to 3 eV in the monoxides from MnO to NiO (Liu et al., 2020, J. Phys.: Condens. Matter 32, 015502). In our tests it is 0.7 eV too wide in TiO₂, whose shell is empty, and in LiCoO₂, whose cobalt has no moment, it is 6.5 eV where HSE06 gives 4.2.", "Only its likeliest places were calculated, so a lower one may have been missed. Only the nearest neighbours are listed, so longer bonds may be left out.", "The remaining notes are on the crystal's structure and ground state.", "In a wide-gap oxide of Ti, V, Nb, Ta, Mo or W, the gap in r²SCAN is typically 0 to 15% below the measured edge of absorption, by our tests."], "caution": "Some of these results are doubtful; see the notes after them.", "structure": {"cell": {"a": 11.356, "b": 6.754, "c": 5.39}, "sites": [["Ca", "4a", 0, 0, 0], ["Ca", "4c", 0.2223, 0.25, 0.4929], ["Ti", "4c", 0.4038, 0.25, 0.9351], ["O", "4c", 0.0479, 0.25, 0.7152], ["O", "4c", 0.4071, 0.25, 0.2755], ["O", "8d", 0.1633, 0.5397, 0.2802]], "relaxed_in": "r²SCAN", "starting_structure": "a guess, made by putting other elements into another crystal's structure, and relaxing or resizing it with learned potentials"}, "values": {"host_band_gap_eV": 7.65, "stable_charges": [1, -1], "transition_levels": [{"charges": "+1/-1", "above_valence_band_eV": 5.31, "below_conduction_band_eV": 2.34}]}, "ground_state": {"method": "r²SCAN", "program": "our DFT code", "energy_above_hull_meV_per_atom": 0, "magnetic_order": "none"}, "notes_on_the_results": {"notes": ["As the Fermi level rises through the gap, the defect's charge goes from +1 to −1. (+1/−1) lies 5.31 eV above the valence-band top and 2.34 eV below the conduction-band bottom. It takes more than one electron at once (negative U), and there the charge 0 lies 0.15 eV higher.", "Counting from the valence-band top, the study from r²SCAN's energies, in HSE06's gap of 5.8 eV, has (+1/−1) at 3.84 eV. That puts (+1/−1) 1.99 eV below HSE06's conduction-band bottom.", "At a charge of +1, it has 1 O at 0.99 Å. At a charge of −1, it has 1 Ti at 2.10 Å, 3 Ca at 2.31 to 2.67 Å and 1 O at 2.56 Å.", "At a charge of 0, DD-RSH-CAM leaves a force of 1.0 eV/Å, net of any in the perfect cell, on an atom of a localised state that misses being stable by 0.15 eV, so that state might gain up to some tenths of an eV by relaxing."]}, "run_times": {"this_property": ["Our DFT code, r²SCAN DFPT permittivity and Born charges with their ground state (28 atoms, 24 k-points, further k-points of its own for the field's response): 18 s on 16 vCPUs (AMD EPYC).", "Our DFT code, RPA@r²SCAN dielectric matrix at one q-point with its ground state (28 atoms, 2 k-points, 1,725 empty bands, 150 eV screening cutoff): 77 s on 16 vCPUs (AMD EPYC).", "Our DFT code, DD-RSH-CAM single point (28 atoms, 18 k-points): 93 s on 16 vCPUs (AMD EPYC).", "Our DFT code, r²SCAN single point (28 atoms, 24 k-points): 15 s on 4 vCPUs (AMD EPYC).", "Our DFT code, HSE06 single point (28 atoms, 18 k-points): 84 s on 16 vCPUs (AMD EPYC).", "Our DFT code, r²SCAN single point with band energies (28 atoms, 64 k-points, bands at 4 k-points): 12 s on 16 vCPUs (AMD EPYC).", "Our DFT code, r²SCAN DFPT Γ-point phonons, permittivity and Born charges with their ground state (28 atoms, 24 k-points, further k-points of its own for the field's response): 58 s on 16 vCPUs (AMD EPYC).", "pydefect, finite-size charge corrections, 13 runs: 2 to 3 s each on 4 vCPUs, summing to 35 s.", "Its runs, timed or not, include those on the perfect crystal, and the semilocal search for the defect's structures."]}}